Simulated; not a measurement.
{"formula": "Tl3CeDy2S6", "space_group": "C2/m", "property": "refractive index and optical absorption", "method": {"name": "r²SCAN+rVV10 by independent particles, moved to HSE06's gap, without excitons, local fields, phonons or spin–orbit coupling", "program": "our DFT code", "known_error": "We have no test on magnets or with 4f electrons held in the core, and in our tests on 54 other crystals with direct gaps over 1.2 eV, it missed the refractive index measured below the gap by 3% on average."}, "notes": ["Spin–orbit coupling, which is left out, splits a partly filled f shell, and may change the gap and this spectrum markedly.", "The onsets share the error of HSE06's gap. We have no test on such magnets, and in our tests on 44 magnetic insulators of 3d metals HSE06 missed the measured gap by 0.7 eV on average.", "The remaining notes are on the crystal's structure and ground state.", "Dy is calculated as trivalent, with its 4f electrons held in the core, so their moment and levels are left out. Its PAW file is pslibrary's, regenerated with an added f projector that was set by agreement with VASP.", "r²SCAN leaves the 4f electron of trivalent Ce at the Fermi level, which can make an insulator a metal. A partly filled 4f shell has several states in r²SCAN, and a calculation can end in one that is up to 0.1 eV per atom above the lowest.", "r²SCAN+rVV10 can choose the wrong magnetic order, or give one to a crystal that really has none."], "caution": "Some of these results are doubtful; see the notes after them.", "structure": {"cell": {"a": 7.025, "b": 12.161, "c": 7.79, "beta": 107.47}, "sites": [["Tl", "2a", 0, 0, 0], ["Tl", "4g", 0, 0.335, 0], ["Ce", "2d", 0, 0.5, 0.5], ["Dy", "4h", 0, 0.1667, 0.5], ["S", "4i", 0.2228, 0, 0.7001], ["S", "8j", 0.2397, 0.3279, 0.7028]], "relaxed_in": "r²SCAN+rVV10", "starting_structure": "a calculated one from the Alexandria database"}, "values": {"refractive_index_at_long_wavelengths": 2.4, "electronic_permittivity": 5.77, "refractive_index_at_589_nm": 2.51, "refractive_index_at_589_nm_by_polarisation": {"at 26° from a": 2.49, "at 26° from b": 2.49, "perpendicular to the ab plane": 2.54}, "birefringence_at_long_wavelengths": 0.044, "birefringence_at_589_nm": 0.051, "abbe_number": null, "onset_of_direct_absorption_at_1_per_μm_eV": 2.84, "onset_above_band_gap_eV": 0.56, "onset_of_direct_absorption_at_10_per_μm_eV": 4.75, "direct_absorption_at_589_nm_per_μm": 0, "efficiency_of_an_ideal_solar_cell_0.5_μm_thick_by_direct_absorption_percent": 5.1}, "ground_state": {"method": "r²SCAN+rVV10", "program": "our DFT code", "energy_above_hull_meV_per_atom": 4, "magnetic_order_without_the_4f_moments_of_Dy": "antiferromagnetic", "kind_of_order_is_decided_in_this_method": false}, "notes_on_the_results": {"notes": ["Every transition is moved up by 1.56 eV, which makes the least direct gap 2.48 eV, as in HSE06. The band gap in HSE06 is 2.28 eV, and without phonons nothing is absorbed between the two.", "The transition across r²SCAN+rVV10's least direct gap is forbidden or nearly so: its Kane energy 2|p|²/m is under 0.01 eV. The first transition at that point whose mean Kane energy is 1 eV or more lies 2.75 eV higher.", "Direct absorption that is under 1 per μm, but can still matter in a thick piece, begins at the least direct gap of 2.48 eV.", "Some polarisation reaches 1 per μm at 2.58 eV, and each has done so by 2.89 eV. But they don't all reach it at once until 4.29 eV.", "Up to 9 eV, the mean ε₂, smoothed by 0.1 eV, has peaks of 0.18 at 2.9 eV and 14 at 5.8 eV.", "The mean index rises by 0.0961 from 656 to 486 nm, for an Abbe number of 15.7, which doesn't count, since the crystal absorbs at or near those wavelengths.", "Sunlight (AM1.5G) offers 9.3 mA/cm² above the band gap of 2.28 eV, of which a film 500 nm thick on a mirror, with no reflection at its front, absorbs 2.9 by direct transitions. With only the radiative loss of a perfect absorber with that gap, a film's efficiency would be 5.1%. That is as uncertain as the absorption near the edge.", "The shift exceeds the gap that it corrects, so the strength of the absorption near the edge is uncertain. Where that absorption is strong, the index is uncertain too, even at long wavelengths. In a magnet one shift for all transitions is crude, and those within an ion's own shell, which colour many such crystals, are missing. With Tl, spin–orbit coupling could lower the edge by anything from almost nothing to about 1.2 eV, and no value from this spectrum is corrected for that. If p, d or f levels of Tl form a band edge, spin–orbit coupling mixes them, which can brighten a weak or forbidden transition, though not one that parity forbids, and can shrink the spread between polarisations. The 4f electrons of Dy are held in the core, so every transition from or to them is missing, and the real crystal can absorb light below these onsets. r²SCAN+rVV10 misplaces the f levels of Ce, so the transitions from or to them are unreliable.", "The remaining notes are on the crystal's structure and ground state.", "The magnetic order is undecided, since the states that were compared may fill their orbitals differently.", "A further run in VASP shows that spin–orbit coupling may open, close or invert a gap in the ground state.", "Beside the open 4f shell of trivalent Ce, the gap in r²SCAN+rVV10 usually opens at the 4f levels, and one of this size was typically a third of HSE06's in our tests."]}, "run_times": {"this_property": ["Our DFT code, HSE06 single point with band energies, with its SCF unconverged, 2 runs (24 atoms, 12 k-points, bands at 10 k-points, spin-polarised): 69 to 95 s each on 32 vCPUs (AMD EPYC).", "Our DFT code, PBEsol+U single point, 2 runs (24 atoms, 4 k-points, spin-polarised): 25 to 69 s each on 4 vCPUs (Intel Xeon).", "Our DFT code, PBEsol+U single point (24 atoms, 4 k-points, spin-polarised): 40 s on 16 vCPUs (AMD EPYC).", "Our DFT code, PBEsol+U search for the lowest filling of the orbitals (24 atoms, 4 k-points, spin-polarised, light settings): 84 s on 4 vCPUs (Intel Xeon).", "Our DFT code, HSE06 single point with band energies (24 atoms, 12 k-points, bands at 10 k-points, spin-polarised): 26 min on 32 vCPUs (AMD EPYC).", "Our DFT code, r²SCAN+rVV10 single point with independent-particle optics, with its SCF unconverged (24 atoms, 90 k-points, 158 empty bands, spin-polarised): 8.2 min on 16 vCPUs (Intel Xeon).", "Our DFT code, r²SCAN+rVV10 single point with independent-particle optics, 2 runs (24 atoms, 90 k-points, spin-polarised): 22 min (1 k-point for the optics, 81 empty bands) and 99 min (158 empty bands, k·p interpolation between the k-points) on 16 vCPUs (Intel Xeon).", "Together these used 51 vCPU-hours."]}}